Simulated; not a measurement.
{"material": "amorphous Si₀.₅Zr₀.₅O₁.₄₅N₀.₃₆ on GaN", "family": "amorphous insulators on GaN and silicon carbide", "design": {"channel": "GaN", "host": "Zr", "guest": "Si", "share": 0.5, "nitrogen": 0.2}, "what": "one periodic stack of amorphous Si₀.₅Zr₀.₅O₁.₄₅N₀.₃₆ and GaN(0001), with two interfaces", "formula": "Ga120Zr20H18N136O65Si20", "method": "Quenched from the melt with the learned potential PET-MAD, and partly relaxed in r²SCAN with the channel's inner planes held. The barriers use this stack's line-up, HSE06 edges for the channel, and dielectric-dependent PBE0 edges for the vibrating glass. The channel is two mirrored halves, whose backs are capped with hydrogen and face each other across a gap.", "check_against_measurements": {"summary": "Barriers for holes were compared with 18 photoemission values from three groups, mostly of simple oxides on GaN. A change of insulator within one group's values was 0.63 eV off, against 1.03 eV for predicting no change, but among the metal oxides alone it was hardly better than predicting no change. Barriers for electrons failed the same check (1.6 eV off, no better than no change), and oxynitrides, the interface's own dipole and the other properties are unchecked.", "properties": {"barrier for holes": {"bar": "missed, with an error in a change of 0.63 eV, where 0.5 was allowed and predicting no change gives 1.03", "least_change_taken_as_resolved": "0.65 eV"}}, "failed": {"barrier for electrons": "an error in a change of 1.63 eV, against a bar of 0.50 and 1.60 for predicting no change"}}, "known_limit": "Against 12 measured cases on GaN and SiC, ten of this method's conduction edges were within about 0.8 eV, as often high as low. MgO's was about 3 eV too low, and that of an oxide of Al and Ti 1.5 eV too high. So a change in the barrier for electrons between insulators was no better than predicting none.", "caveats": ["By our own rule, a cell is partly crystallised if its cations' strongest Bragg peak is over half a perfect crystal's. Glassy ones have 0.15 to 0.4 of it, and some lie between.", "The hybrid's gaps of these glasses can miss those of real films by about 2 eV either way. Silica's is 9.9 eV against a measured 8.9 (Afanas'ev and Stesmans, 2000), and MgO's barriers on GaN are 2.3 eV for holes and 0.1 for electrons, against a measured 1.2 and 2.8 (Supardan and colleagues, 2019)."], "against_photoemission": "This very pair wasn't compared. In the check's SiO₂ on GaN, the barrier for holes is within 0.1 eV of the median of 2 series of measurements (whose values span 1.2 eV). In the check's ZrO₂ on GaN, the insulator's conduction edge over the channel's valence edge is 0.32 eV below one group's measured value, and the barrier for holes is 0.75 eV above one group's measured value. Nitrogen moves the valence edge, and this design may miss by another amount.", "quench_ps": 13.8, "partly_crystallised": false, "strongest_bragg_peak_of_the_cations": 0.248, "barriers_ev": {"electrons": 2.247, "holes": 0.357}, "r2scan_gap_at_one_k_point_ev": 1.435, "largest_force_left_ev_angstrom": 0.084, "structure_from_learned_potential": {"lattice_angstrom": [[9.567, 5.524, 0.0], [-9.567, 5.524, 0.0], [0.0, 0.0, 46.24]], "sites_fractional": [["Ga", 0.9858, 0.495, 0.6097], ["Ga", 0.165, 0.8307, 0.6074], ["Ga", 0.0022, 0.0002, 0.6081], ["Ga", 0.1651, 0.3304, 0.6035], ["Ga", 0.3283, 0.6608, 0.6046], ["Ga", 0.3338, 0.1641, 0.6045], ["Ga", 0.4938, 0.4956, 0.6061], ["Ga", 0.6594, 0.8279, 0.6068], ["Ga", 0.4981, 0.9951, 0.6093], ["Ga", 0.6605, 0.3335, 0.605], ["Ga", 0.8309, 0.6711, 0.6052], ["Ga", 0.8289, 0.1624, 0.6073], ["N", 0.1571, 0.6587, 0.5936], ["N", 0.3345, 0.9957, 0.5932], ["N", 0.1632, 0.1625, 0.5914], ["N", 0.3296, 0.4968, 0.5912], ["N", 0.4957, 0.8308, 0.5926], ["N", 0.4948, 0.3326, 0.5911], ["N", 0.6612, 0.6643, 0.5924], ["N", 0.8316, 0.9965, 0.5947], ["N", 0.6629, 0.1631, 0.5941], ["N", 0.8283, 0.5028, 0.5922], ["N", 0.0014, 0.836, 0.5928], ["N", 0.9949, 0.3309, 0.5942], ["Ga", 0.1644, 0.6651, 0.5512], ["Ga", 0.3339, 0.9989, 0.5509], ["Ga", 0.1659, 0.1654, 0.55], ["Ga", 0.3335, 0.4999, 0.5497], ["Ga", 0.4997, 0.8336, 0.5506], ["Ga", 0.4993, 0.3337, 0.5498], ["Ga", 0.6659, 0.6663, 0.5505], ["Ga", 0.8338, 0.9996, 0.5514], ["Ga", 0.6656, 0.1655, 0.5511], ["Ga", 0.8335, 0.5008, 0.5505], ["Ga", 0.0008, 0.8344, 0.5507], ["Ga", 0.9989, 0.3337, 0.5511], ["N", 0.0, 0.5, 0.5368], ["N", 0.1667, 0.8333, 0.5368], ["N", 0.0, 0.0, 0.5368], ["N", 0.1667, 0.3333, 0.5368], ["N", 0.3333, 0.6667, 0.5368], ["N", 0.3333, 0.1667, 0.5368], ["N", 0.5, 0.5, 0.5368], ["N", 0.6667, 0.8333, 0.5368], ["N", 0.5, 0.0, 0.5368], ["N", 0.6667, 0.3333, 0.5368], ["N", 0.8333, 0.6667, 0.5368], ["N", 0.8333, 0.1667, 0.5368], ["Ga", 0.0, 0.5, 0.4944], ["Ga", 0.1667, 0.8333, 0.4944], ["Ga", 0.0, 0.0, 0.4944], ["Ga", 0.1667, 0.3333, 0.4944], ["Ga", 0.3333, 0.6667, 0.4944], ["Ga", 0.3333, 0.1667, 0.4944], ["Ga", 0.5, 0.5, 0.4944], ["Ga", 0.6667, 0.8333, 0.4944], ["Ga", 0.5, 0.0, 0.4944], ["Ga", 0.6667, 0.3333, 0.4944], ["Ga", 0.8333, 0.6667, 0.4944], ["Ga", 0.8333, 0.1667, 0.4944], ["N", 0.1667, 0.6667, 0.4806], ["N", 0.3333, 1.0, 0.4806], ["N", 0.1667, 0.1667, 0.4806], ["N", 0.3333, 0.5, 0.4806], ["N", 0.5, 0.8333, 0.4806], ["N", 0.5, 0.3333, 0.4806], ["N", 0.6667, 0.6667, 0.4806], ["N", 0.8333, 1.0, 0.4806], ["N", 0.6667, 0.1667, 0.4806], ["N", 0.8333, 0.5, 0.4806], ["N", 0.0, 0.8333, 0.4806], ["N", 1.0, 0.3333, 0.4806], ["Ga", 0.1667, 0.6667, 0.4383], ["Ga", 0.3333, 1.0, 0.4383], ["Ga", 0.1667, 0.1667, 0.4383], ["Ga", 0.3333, 0.5, 0.4383], ["Ga", 0.5, 0.8333, 0.4383], ["Ga", 0.5, 0.3333, 0.4383], ["Ga", 0.6667, 0.6667, 0.4383], ["Ga", 0.8333, 1.0, 0.4383], ["Ga", 0.6667, 0.1667, 0.4383], ["Ga", 0.8333, 0.5, 0.4383], ["Ga", 0.0, 0.8333, 0.4383], ["Ga", 1.0, 0.3333, 0.4383], ["N", 0.0, 0.5, 0.4244], ["N", 0.1667, 0.8333, 0.4244], ["N", 0.0, 0.0, 0.4244], ["N", 0.1667, 0.3333, 0.4244], ["N", 0.3333, 0.6667, 0.4244], ["N", 0.3333, 0.1667, 0.4244], ["N", 0.5, 0.5, 0.4244], ["N", 0.6667, 0.8333, 0.4244], ["N", 0.5, 0.0, 0.4244], ["N", 0.6667, 0.3333, 0.4244], ["N", 0.8333, 0.6667, 0.4244], ["N", 0.8333, 0.1667, 0.4244], ["Ga", 0.0, 0.5, 0.3821], ["Ga", 0.1667, 0.8333, 0.3821], ["Ga", 0.0, 0.0, 0.3821], ["Ga", 0.1667, 0.3333, 0.3821], ["Ga", 0.3333, 0.6667, 0.3821], ["Ga", 0.3333, 0.1667, 0.3821], ["Ga", 0.5, 0.5, 0.3821], ["Ga", 0.6667, 0.8333, 0.3821], ["Ga", 0.5, 0.0, 0.3821], ["Ga", 0.6667, 0.3333, 0.3821], ["Ga", 0.8333, 0.6667, 0.3821], ["Ga", 0.8333, 0.1667, 0.3821], ["N", 0.1667, 0.6667, 0.3683], ["N", 0.3333, 1.0, 0.3683], ["N", 0.1667, 0.1667, 0.3683], ["N", 0.3333, 0.5, 0.3683], ["N", 0.5, 0.8333, 0.3683], ["N", 0.5, 0.3333, 0.3683], ["N", 0.6667, 0.6667, 0.3683], ["N", 0.8333, 1.0, 0.3683], ["N", 0.6667, 0.1667, 0.3683], ["N", 0.8333, 0.5, 0.3683], ["N", 0.0, 0.8333, 0.3683], ["N", 1.0, 0.3333, 0.3683], ["H", 0.3333, 1.0, 0.3462], ["H", 0.1667, 0.1667, 0.3462], ["H", 0.3333, 0.5, 0.3462], ["H", 0.5, 0.8333, 0.3462], ["H", 0.6667, 0.6667, 0.3462], ["H", 0.6667, 0.1667, 0.3462], ["H", 0.8333, 0.5, 0.3462], ["H", 0.0, 0.8333, 0.3462], ["H", 1.0, 0.3333, 0.3462], ["Ga", 0.9895, 0.4975, 0.001], ["Ga", 0.1683, 0.8422, 0.9977], ["Ga", 0.9977, 0.0168, 0.0014], ["Ga", 0.1749, 0.347, 0.002], ["Ga", 0.3374, 0.6728, 0.0064], ["Ga", 0.3237, 0.1668, 0.0002], ["Ga", 0.5223, 0.4908, 0.997], ["Ga", 0.6641, 0.8299, 0.0023], ["Ga", 0.4987, 0.9982, 0.0007], ["Ga", 0.661, 0.3454, 0.9971], ["Ga", 0.841, 0.6778, 0.9992], ["Ga", 0.8482, 0.1668, 0.9993], ["N", 0.1644, 0.6689, 0.0114], ["N", 0.3343, 0.0038, 0.0133], ["N", 0.1653, 0.1765, 0.0155], ["N", 0.3497, 0.5086, 0.0129], ["N", 0.5036, 0.8358, 0.0168], ["N", 0.4895, 0.3212, 0.0162], ["N", 0.6685, 0.6665, 0.0136], ["N", 0.8245, 0.9955, 0.016], ["N", 0.6736, 0.173, 0.0083], ["N", 0.8311, 0.5069, 0.0148], ["N", 0.0064, 0.8486, 0.0134], ["N", 0.0036, 0.3388, 0.0143], ["Ga", 0.1646, 0.6672, 0.0561], ["Ga", 0.3331, 0.0011, 0.0557], ["Ga", 0.1672, 0.1674, 0.057], ["Ga", 0.3369, 0.4999, 0.0562], ["Ga", 0.502, 0.8347, 0.0582], ["Ga", 0.4986, 0.3319, 0.0568], ["Ga", 0.6665, 0.6655, 0.0559], ["Ga", 0.8325, 0.9993, 0.0574], ["Ga", 0.668, 0.1689, 0.0546], ["Ga", 0.8319, 0.5008, 0.0562], ["Ga", 0.0005, 0.8351, 0.0556], ["Ga", 0.0003, 0.3337, 0.0566], ["N", 0.0, 0.5, 0.07], ["N", 0.1667, 0.8333, 0.07], ["N", 0.0, 0.0, 0.07], ["N", 0.1667, 0.3333, 0.07], ["N", 0.3333, 0.6667, 0.07], ["N", 0.3333, 0.1667, 0.07], ["N", 0.5, 0.5, 0.07], ["N", 0.6667, 0.8333, 0.07], ["N", 0.5, 0.0, 0.07], ["N", 0.6667, 0.3333, 0.07], ["N", 0.8333, 0.6667, 0.07], ["N", 0.8333, 0.1667, 0.07], ["Ga", 0.0, 0.5, 0.1123], ["Ga", 0.1667, 0.8333, 0.1123], ["Ga", 0.0, 0.0, 0.1123], ["Ga", 0.1667, 0.3333, 0.1123], ["Ga", 0.3333, 0.6667, 0.1123], ["Ga", 0.3333, 0.1667, 0.1123], ["Ga", 0.5, 0.5, 0.1123], ["Ga", 0.6667, 0.8333, 0.1123], ["Ga", 0.5, 0.0, 0.1123], ["Ga", 0.6667, 0.3333, 0.1123], ["Ga", 0.8333, 0.6667, 0.1123], ["Ga", 0.8333, 0.1667, 0.1123], ["N", 0.1667, 0.6667, 0.1262], ["N", 0.3333, 1.0, 0.1262], ["N", 0.1667, 0.1667, 0.1262], ["N", 0.3333, 0.5, 0.1262], ["N", 0.5, 0.8333, 0.1262], ["N", 0.5, 0.3333, 0.1262], ["N", 0.6667, 0.6667, 0.1262], ["N", 0.8333, 1.0, 0.1262], ["N", 0.6667, 0.1667, 0.1262], ["N", 0.8333, 0.5, 0.1262], ["N", 0.0, 0.8333, 0.1262], ["N", 1.0, 0.3333, 0.1262], ["Ga", 0.1667, 0.6667, 0.1685], ["Ga", 0.3333, 1.0, 0.1685], ["Ga", 0.1667, 0.1667, 0.1685], ["Ga", 0.3333, 0.5, 0.1685], ["Ga", 0.5, 0.8333, 0.1685], ["Ga", 0.5, 0.3333, 0.1685], ["Ga", 0.6667, 0.6667, 0.1685], ["Ga", 0.8333, 1.0, 0.1685], ["Ga", 0.6667, 0.1667, 0.1685], ["Ga", 0.8333, 0.5, 0.1685], ["Ga", 0.0, 0.8333, 0.1685], ["Ga", 1.0, 0.3333, 0.1685], ["N", 0.0, 0.5, 0.1823], ["N", 0.1667, 0.8333, 0.1823], ["N", 0.0, 0.0, 0.1823], ["N", 0.1667, 0.3333, 0.1823], ["N", 0.3333, 0.6667, 0.1823], ["N", 0.3333, 0.1667, 0.1823], ["N", 0.5, 0.5, 0.1823], ["N", 0.6667, 0.8333, 0.1823], ["N", 0.5, 0.0, 0.1823], ["N", 0.6667, 0.3333, 0.1823], ["N", 0.8333, 0.6667, 0.1823], ["N", 0.8333, 0.1667, 0.1823], ["Ga", 0.0, 0.5, 0.2247], ["Ga", 0.1667, 0.8333, 0.2247], ["Ga", 0.0, 0.0, 0.2247], ["Ga", 0.1667, 0.3333, 0.2247], ["Ga", 0.3333, 0.6667, 0.2247], ["Ga", 0.3333, 0.1667, 0.2247], ["Ga", 0.5, 0.5, 0.2247], ["Ga", 0.6667, 0.8333, 0.2247], ["Ga", 0.5, 0.0, 0.2247], ["Ga", 0.6667, 0.3333, 0.2247], ["Ga", 0.8333, 0.6667, 0.2247], ["Ga", 0.8333, 0.1667, 0.2247], ["N", 0.1667, 0.6667, 0.2385], ["N", 0.3333, 1.0, 0.2385], ["N", 0.1667, 0.1667, 0.2385], ["N", 0.3333, 0.5, 0.2385], ["N", 0.5, 0.8333, 0.2385], ["N", 0.5, 0.3333, 0.2385], ["N", 0.6667, 0.6667, 0.2385], ["N", 0.8333, 1.0, 0.2385], ["N", 0.6667, 0.1667, 0.2385], ["N", 0.8333, 0.5, 0.2385], ["N", 0.0, 0.8333, 0.2385], ["N", 1.0, 0.3333, 0.2385], ["H", 0.3333, 1.0, 0.2606], ["H", 0.1667, 0.1667, 0.2606], ["H", 0.3333, 0.5, 0.2606], ["H", 0.5, 0.8333, 0.2606], ["H", 0.6667, 0.6667, 0.2606], ["H", 0.6667, 0.1667, 0.2606], ["H", 0.8333, 0.5, 0.2606], ["H", 0.0, 0.8333, 0.2606], ["H", 1.0, 0.3333, 0.2606], ["Si", 0.2647, 0.52, 0.9363], ["Zr", 0.2338, 0.3755, 0.868], ["N", 0.5344, 0.2872, 0.8153], ["N", 0.9639, 0.9324, 0.7692], ["Si", 0.1878, 0.0024, 0.9413], ["Zr", 0.6739, 0.0823, 0.7605], ["O", 0.3275, 0.3532, 0.7957], ["N", 0.268, 0.8704, 0.7107], ["O", 0.5718, 0.954, 0.9199], ["Zr", 0.6423, 0.6495, 0.6725], ["N", 0.8245, 0.8441, 0.8488], ["Zr", 0.7576, 0.5356, 0.9355], ["O", 0.8943, 0.3569, 0.8069], ["N", 0.6084, 0.4314, 0.9661], ["N", 0.1736, 0.5183, 0.8026], ["O", 0.035, 0.405, 0.7376], ["O", 0.013, 0.3087, 0.6868], ["O", 0.4363, 0.8928, 0.9671], ["Zr", 0.8918, 0.3779, 0.8705], ["O", 0.0314, 0.0458, 0.8278], ["Si", 0.3905, 0.8502, 0.7303], ["O", 0.429, 0.0535, 0.8582], ["O", 0.0325, 0.9857, 0.9325], ["O", 0.2798, 0.0527, 0.9123], ["O", 0.7535, 0.7069, 0.744], ["N", 0.9126, 0.4452, 0.6479], ["O", 0.3344, 0.7804, 0.8339], ["O", 0.2425, 0.2423, 0.6887], ["O", 0.8367, 0.717, 0.6444], ["Si", 0.5135, 0.8405, 0.9458], ["O", 0.483, 0.5204, 0.6454], ["O", 0.7745, 0.5038, 0.7979], ["O", 0.7593, 0.8547, 0.6938], ["N", 0.034, 0.3047, 0.8478], ["Si", 0.8886, 0.3033, 0.6671], ["O", 0.6935, 0.8956, 0.759], ["N", 0.8552, 0.7162, 0.9596], ["O", 0.045, 0.0319, 0.6493], ["O", 0.0951, 0.8999, 0.8627], ["Zr", 0.0917, 0.2071, 0.9339], ["O", 0.5425, 0.7179, 0.8283], ["O", 0.0055, 0.7749, 0.8145], ["Si", 0.6881, 0.7181, 0.8311], ["O", 0.3221, 0.6459, 0.6446], ["O", 0.797, 0.9709, 0.8993], ["Zr", 0.2723, 0.076, 0.8699], ["O", 0.2641, 0.4087, 0.9127], ["O", 0.7305, 0.372, 0.8497], ["O", 0.2974, 0.3799, 0.7357], ["O", 0.4938, 0.6296, 0.7683], ["Zr", 0.1015, 0.6167, 0.7275], ["Si", 0.1931, 0.1776, 0.6559], ["Si", 0.8418, 0.418, 0.7804], ["O", 0.4747, 0.5913, 0.6968], ["O", 0.206, 0.3984, 0.9623], ["Si", 0.1781, 0.939, 0.7292], ["O", 0.1421, 0.5569, 0.931], ["O", 0.9145, 0.4422, 0.964], ["O", 0.3199, 0.1641, 0.6435], ["O", 0.2654, 0.0983, 0.8081], ["Zr", 0.6005, 0.1483, 0.8356], ["N", 0.8681, 0.4546, 0.9088], ["O", 0.0419, 0.9176, 0.7085], ["Si", 0.9739, 0.4362, 0.9321], ["O", 0.7388, 0.2906, 0.7607], ["N", 0.1643, 0.8206, 0.6482], ["Zr", 0.1409, 0.6701, 0.8206], ["O", 0.6284, 0.3408, 0.6429], ["O", 0.6497, 0.0667, 0.8038], ["O", 0.221, 0.6047, 0.6932], ["O", 0.3417, 0.5849, 0.8655], ["O", 0.7288, 0.7248, 0.7964], ["N", 0.2528, 0.1047, 0.7419], ["Zr", 0.9133, 0.7316, 0.7727], ["Si", 0.986, 0.8819, 0.8372], ["O", 0.9728, 0.2914, 0.9233], ["Zr", 0.298, 0.4911, 0.7697], ["Si", 0.0428, 0.3553, 0.8116], ["Zr", 0.6701, 0.9681, 0.6771], ["O", 0.245, 0.1451, 0.9617], ["O", 0.0881, 0.1651, 0.8888], ["Si", 0.6551, 0.7364, 0.766], ["O", 0.655, 0.8439, 0.9601], ["N", 0.0505, 0.1629, 0.7322], ["Si", 0.4358, 0.7339, 0.8498], ["O", 0.1072, 0.8067, 0.7527], ["O", 0.1741, 0.8723, 0.9587], ["Zr", 0.3058, 0.4975, 0.6739], ["O", 0.4081, 0.6683, 0.9411], ["O", 0.7164, 0.6606, 0.9113], ["N", 0.3309, 0.2774, 0.8528], ["O", 0.4769, 0.9786, 0.7519], ["Zr", 0.122, 0.1132, 0.7816], ["O", 0.8173, 0.1501, 0.6496], ["O", 0.721, 0.525, 0.6836], ["Zr", 0.8767, 0.9557, 0.7305], ["Si", 0.6677, 0.4383, 0.8258], ["Zr", 0.3143, 0.8033, 0.6697], ["Si", 0.7518, 0.4169, 0.6659], ["Zr", 0.921, 0.0826, 0.861], ["O", 0.6477, 0.8241, 0.6469], ["Si", 0.6603, 0.9862, 0.8897], ["O", 0.0343, 0.5634, 0.8528], ["O", 0.9597, 0.1244, 0.9702], ["O", 0.0435, 0.2434, 0.7893], ["Zr", 0.0007, 0.7907, 0.6722], ["O", 0.9657, 0.5626, 0.7663], ["O", 0.4998, 0.9612, 0.6498], ["Si", 0.3709, 0.2607, 0.817], ["O", 0.7629, 0.3004, 0.6872], ["O", 0.3041, 0.6986, 0.7474], ["N", 0.7464, 0.1359, 0.8689], ["O", 0.6528, 0.561, 0.8407], ["Si", 0.2203, 0.2187, 0.7239], ["O", 0.543, 0.8607, 0.8703], ["O", 0.9873, 0.646, 0.6993], ["N", 0.8013, 0.1085, 0.7212], ["Si", 0.9706, 0.253, 0.7213], ["O", 0.1866, 0.3165, 0.6435], ["O", 0.4968, 0.8632, 0.7032], ["Zr", 0.8142, 0.834, 0.9327]]}, "structure_after_r2scan": {"lattice_angstrom": [[9.567, 5.524, 0.0], [-9.567, 5.524, 0.0], [0.0, 0.0, 46.24]], "sites_fractional": [["Ga", 0.9879, 0.4945, 0.6094], ["Ga", 0.1635, 0.8285, 0.6087], ["Ga", 0.0022, 0.0002, 0.6084], ["Ga", 0.1668, 0.3306, 0.6036], ["Ga", 0.3291, 0.6602, 0.6051], ["Ga", 0.3332, 0.1628, 0.6045], ["Ga", 0.4951, 0.4961, 0.6058], ["Ga", 0.6607, 0.8283, 0.6066], ["Ga", 0.498, 0.994, 0.6096], ["Ga", 0.6612, 0.3347, 0.6055], ["Ga", 0.8329, 0.6726, 0.605], ["Ga", 0.8296, 0.1624, 0.6076], ["N", 0.1587, 0.6587, 0.5937], ["N", 0.3336, 0.9937, 0.5938], ["N", 0.164, 0.1628, 0.5913], ["N", 0.3308, 0.4972, 0.5912], ["N", 0.4963, 0.8305, 0.5928], ["N", 0.4953, 0.3318, 0.5913], ["N", 0.6623, 0.6647, 0.5922], ["N", 0.832, 0.9971, 0.5945], ["N", 0.6632, 0.1638, 0.5946], ["N", 0.8297, 0.5029, 0.5924], ["N", 0.0035, 0.8373, 0.5927], ["N", 0.9959, 0.33, 0.5942], ["Ga", 0.1647, 0.6654, 0.5514], ["Ga", 0.3335, 0.9982, 0.5513], ["Ga", 0.166, 0.1655, 0.55], ["Ga", 0.3336, 0.5001, 0.5498], ["Ga", 0.4996, 0.8335, 0.5508], ["Ga", 0.4994, 0.3336, 0.55], ["Ga", 0.6661, 0.6664, 0.5504], ["Ga", 0.8339, 0.9997, 0.5514], ["Ga", 0.6655, 0.1655, 0.5515], ["Ga", 0.8335, 0.5009, 0.5507], ["Ga", 0.0015, 0.8348, 0.5509], ["Ga", 0.9991, 0.3335, 0.5512], ["N", 0.0, 0.5, 0.5368], ["N", 0.1667, 0.8333, 0.5368], ["N", 0.0, 0.0, 0.5368], ["N", 0.1667, 0.3333, 0.5368], ["N", 0.3333, 0.6667, 0.5368], ["N", 0.3333, 0.1667, 0.5368], ["N", 0.5, 0.5, 0.5368], ["N", 0.6667, 0.8333, 0.5368], ["N", 0.5, 0.0, 0.5368], ["N", 0.6667, 0.3333, 0.5368], ["N", 0.8333, 0.6667, 0.5368], ["N", 0.8333, 0.1667, 0.5368], ["Ga", 0.0, 0.5, 0.4944], ["Ga", 0.1667, 0.8333, 0.4944], ["Ga", 0.0, 0.0, 0.4944], ["Ga", 0.1667, 0.3333, 0.4944], ["Ga", 0.3333, 0.6667, 0.4944], ["Ga", 0.3333, 0.1667, 0.4944], ["Ga", 0.5, 0.5, 0.4944], ["Ga", 0.6667, 0.8333, 0.4944], ["Ga", 0.5, 0.0, 0.4944], ["Ga", 0.6667, 0.3333, 0.4944], ["Ga", 0.8333, 0.6667, 0.4944], ["Ga", 0.8333, 0.1667, 0.4944], ["N", 0.1667, 0.6667, 0.4806], ["N", 0.3333, 1.0, 0.4806], ["N", 0.1667, 0.1667, 0.4806], ["N", 0.3333, 0.5, 0.4806], ["N", 0.5, 0.8333, 0.4806], ["N", 0.5, 0.3333, 0.4806], ["N", 0.6667, 0.6667, 0.4806], ["N", 0.8333, 1.0, 0.4806], ["N", 0.6667, 0.1667, 0.4806], ["N", 0.8333, 0.5, 0.4806], ["N", 0.0, 0.8333, 0.4806], ["N", 1.0, 0.3333, 0.4806], ["Ga", 0.1667, 0.6667, 0.4383], ["Ga", 0.3333, 1.0, 0.4383], ["Ga", 0.1667, 0.1667, 0.4383], ["Ga", 0.3333, 0.5, 0.4383], ["Ga", 0.5, 0.8333, 0.4383], ["Ga", 0.5, 0.3333, 0.4383], ["Ga", 0.6667, 0.6667, 0.4383], ["Ga", 0.8333, 1.0, 0.4383], ["Ga", 0.6667, 0.1667, 0.4383], ["Ga", 0.8333, 0.5, 0.4383], ["Ga", 0.0, 0.8333, 0.4383], ["Ga", 1.0, 0.3333, 0.4383], ["N", 0.0, 0.5, 0.4244], ["N", 0.1667, 0.8333, 0.4244], ["N", 0.0, 0.0, 0.4244], ["N", 0.1667, 0.3333, 0.4244], ["N", 0.3333, 0.6667, 0.4244], ["N", 0.3333, 0.1667, 0.4244], ["N", 0.5, 0.5, 0.4244], ["N", 0.6667, 0.8333, 0.4244], ["N", 0.5, 0.0, 0.4244], ["N", 0.6667, 0.3333, 0.4244], ["N", 0.8333, 0.6667, 0.4244], ["N", 0.8333, 0.1667, 0.4244], ["Ga", 0.0, 0.5, 0.3821], ["Ga", 0.1667, 0.8333, 0.3821], ["Ga", 0.0, 0.0, 0.3821], ["Ga", 0.1667, 0.3333, 0.3821], ["Ga", 0.3333, 0.6667, 0.3821], ["Ga", 0.3333, 0.1667, 0.3821], ["Ga", 0.5, 0.5, 0.3821], ["Ga", 0.6667, 0.8333, 0.3821], ["Ga", 0.5, 0.0, 0.3821], ["Ga", 0.6667, 0.3333, 0.3821], ["Ga", 0.8333, 0.6667, 0.3821], ["Ga", 0.8333, 0.1667, 0.3821], ["N", 0.1667, 0.6667, 0.3683], ["N", 0.3333, 1.0, 0.3683], ["N", 0.1667, 0.1667, 0.3683], ["N", 0.3333, 0.5, 0.3683], ["N", 0.5, 0.8333, 0.3683], ["N", 0.5, 0.3333, 0.3683], ["N", 0.6667, 0.6667, 0.3683], ["N", 0.8333, 1.0, 0.3683], ["N", 0.6667, 0.1667, 0.3683], ["N", 0.8333, 0.5, 0.3683], ["N", 0.0, 0.8333, 0.3683], ["N", 1.0, 0.3333, 0.3683], ["H", 0.3333, 1.0, 0.3462], ["H", 0.1667, 0.1667, 0.3462], ["H", 0.3333, 0.5, 0.3462], ["H", 0.5, 0.8333, 0.3462], ["H", 0.6667, 0.6667, 0.3462], ["H", 0.6667, 0.1667, 0.3462], ["H", 0.8333, 0.5, 0.3462], ["H", 0.0, 0.8333, 0.3462], ["H", 1.0, 0.3333, 0.3462], ["Ga", 0.9924, 0.4956, 0.0006], ["Ga", 0.1673, 0.839, 0.9976], ["Ga", 0.9998, 0.0168, 0.0009], ["Ga", 0.1781, 0.3478, 0.0014], ["Ga", 0.3434, 0.6826, 0.0029], ["Ga", 0.3254, 0.1651, 0.9997], ["Ga", 0.523, 0.4898, 0.9963], ["Ga", 0.6669, 0.8286, 0.0027], ["Ga", 0.4981, 0.9907, 0.0006], ["Ga", 0.6613, 0.3422, 0.9967], ["Ga", 0.8423, 0.6744, 0.9986], ["Ga", 0.8502, 0.1648, 0.9985], ["N", 0.1658, 0.6684, 0.0116], ["N", 0.3362, 0.0013, 0.0128], ["N", 0.1681, 0.1767, 0.0151], ["N", 0.3518, 0.5137, 0.0118], ["N", 0.5095, 0.8371, 0.0179], ["N", 0.4905, 0.3203, 0.016], ["N", 0.6708, 0.6643, 0.0135], ["N", 0.8273, 0.9952, 0.0161], ["N", 0.6729, 0.1685, 0.0073], ["N", 0.8327, 0.5035, 0.0145], ["N", 0.0071, 0.8478, 0.0131], ["N", 0.0053, 0.3363, 0.0142], ["Ga", 0.1655, 0.6671, 0.0556], ["Ga", 0.3334, 0.0009, 0.0555], ["Ga", 0.1673, 0.1678, 0.0567], ["Ga", 0.3378, 0.5021, 0.0552], ["Ga", 0.5018, 0.8341, 0.0585], ["Ga", 0.4984, 0.3318, 0.0566], ["Ga", 0.6668, 0.6651, 0.0557], ["Ga", 0.8325, 0.9992, 0.0573], ["Ga", 0.668, 0.168, 0.0544], ["Ga", 0.8324, 0.5006, 0.0559], ["Ga", 0.0006, 0.8352, 0.0554], ["Ga", 0.0007, 0.3336, 0.0563], ["N", 0.0, 0.5, 0.07], ["N", 0.1667, 0.8333, 0.07], ["N", 0.0, 0.0, 0.07], ["N", 0.1667, 0.3333, 0.07], ["N", 0.3333, 0.6667, 0.07], ["N", 0.3333, 0.1667, 0.07], ["N", 0.5, 0.5, 0.07], ["N", 0.6667, 0.8333, 0.07], ["N", 0.5, 0.0, 0.07], ["N", 0.6667, 0.3333, 0.07], ["N", 0.8333, 0.6667, 0.07], ["N", 0.8333, 0.1667, 0.07], ["Ga", 0.0, 0.5, 0.1123], ["Ga", 0.1667, 0.8333, 0.1123], ["Ga", 0.0, 0.0, 0.1123], ["Ga", 0.1667, 0.3333, 0.1123], ["Ga", 0.3333, 0.6667, 0.1123], ["Ga", 0.3333, 0.1667, 0.1123], ["Ga", 0.5, 0.5, 0.1123], ["Ga", 0.6667, 0.8333, 0.1123], ["Ga", 0.5, 0.0, 0.1123], ["Ga", 0.6667, 0.3333, 0.1123], ["Ga", 0.8333, 0.6667, 0.1123], ["Ga", 0.8333, 0.1667, 0.1123], ["N", 0.1667, 0.6667, 0.1262], ["N", 0.3333, 1.0, 0.1262], ["N", 0.1667, 0.1667, 0.1262], ["N", 0.3333, 0.5, 0.1262], ["N", 0.5, 0.8333, 0.1262], ["N", 0.5, 0.3333, 0.1262], ["N", 0.6667, 0.6667, 0.1262], ["N", 0.8333, 1.0, 0.1262], ["N", 0.6667, 0.1667, 0.1262], ["N", 0.8333, 0.5, 0.1262], ["N", 0.0, 0.8333, 0.1262], ["N", 1.0, 0.3333, 0.1262], ["Ga", 0.1667, 0.6667, 0.1685], ["Ga", 0.3333, 1.0, 0.1685], ["Ga", 0.1667, 0.1667, 0.1685], ["Ga", 0.3333, 0.5, 0.1685], ["Ga", 0.5, 0.8333, 0.1685], ["Ga", 0.5, 0.3333, 0.1685], ["Ga", 0.6667, 0.6667, 0.1685], ["Ga", 0.8333, 1.0, 0.1685], ["Ga", 0.6667, 0.1667, 0.1685], ["Ga", 0.8333, 0.5, 0.1685], ["Ga", 0.0, 0.8333, 0.1685], ["Ga", 1.0, 0.3333, 0.1685], ["N", 0.0, 0.5, 0.1823], ["N", 0.1667, 0.8333, 0.1823], ["N", 0.0, 0.0, 0.1823], ["N", 0.1667, 0.3333, 0.1823], ["N", 0.3333, 0.6667, 0.1823], ["N", 0.3333, 0.1667, 0.1823], ["N", 0.5, 0.5, 0.1823], ["N", 0.6667, 0.8333, 0.1823], ["N", 0.5, 0.0, 0.1823], ["N", 0.6667, 0.3333, 0.1823], ["N", 0.8333, 0.6667, 0.1823], ["N", 0.8333, 0.1667, 0.1823], ["Ga", 0.0, 0.5, 0.2247], ["Ga", 0.1667, 0.8333, 0.2247], ["Ga", 0.0, 0.0, 0.2247], ["Ga", 0.1667, 0.3333, 0.2247], ["Ga", 0.3333, 0.6667, 0.2247], ["Ga", 0.3333, 0.1667, 0.2247], ["Ga", 0.5, 0.5, 0.2247], ["Ga", 0.6667, 0.8333, 0.2247], ["Ga", 0.5, 0.0, 0.2247], ["Ga", 0.6667, 0.3333, 0.2247], ["Ga", 0.8333, 0.6667, 0.2247], ["Ga", 0.8333, 0.1667, 0.2247], ["N", 0.1667, 0.6667, 0.2385], ["N", 0.3333, 1.0, 0.2385], ["N", 0.1667, 0.1667, 0.2385], ["N", 0.3333, 0.5, 0.2385], ["N", 0.5, 0.8333, 0.2385], ["N", 0.5, 0.3333, 0.2385], ["N", 0.6667, 0.6667, 0.2385], ["N", 0.8333, 1.0, 0.2385], ["N", 0.6667, 0.1667, 0.2385], ["N", 0.8333, 0.5, 0.2385], ["N", 0.0, 0.8333, 0.2385], ["N", 1.0, 0.3333, 0.2385], ["H", 0.3333, 1.0, 0.2606], ["H", 0.1667, 0.1667, 0.2606], ["H", 0.3333, 0.5, 0.2606], ["H", 0.5, 0.8333, 0.2606], ["H", 0.6667, 0.6667, 0.2606], ["H", 0.6667, 0.1667, 0.2606], ["H", 0.8333, 0.5, 0.2606], ["H", 0.0, 0.8333, 0.2606], ["H", 1.0, 0.3333, 0.2606], ["Si", 0.2679, 0.506, 0.9346], ["Zr", 0.2324, 0.3612, 0.8673], ["N", 0.5353, 0.2761, 0.8148], ["N", 0.9667, 0.9215, 0.7689], ["Si", 0.1903, 0.9955, 0.941], ["Zr", 0.6802, 0.0755, 0.7615], ["O", 0.3229, 0.3339, 0.7949], ["N", 0.2717, 0.8611, 0.7116], ["O", 0.5683, 0.9454, 0.9222], ["Zr", 0.6482, 0.6539, 0.6712], ["N", 0.8245, 0.8326, 0.8499], ["Zr", 0.7584, 0.5266, 0.9346], ["O", 0.8932, 0.3434, 0.8088], ["N", 0.6097, 0.4276, 0.9659], ["N", 0.1745, 0.4957, 0.8034], ["O", 0.0457, 0.3957, 0.7392], ["O", 0.0138, 0.3056, 0.6876], ["O", 0.4201, 0.846, 0.9694], ["Zr", 0.8908, 0.3656, 0.8701], ["O", 0.0384, 0.0317, 0.8302], ["Si", 0.3974, 0.8459, 0.7307], ["O", 0.4224, 0.0412, 0.8581], ["O", 0.0336, 0.9764, 0.9329], ["O", 0.2815, 0.0462, 0.912], ["O", 0.7558, 0.6957, 0.7447], ["N", 0.9176, 0.4446, 0.648], ["O", 0.3327, 0.7647, 0.8336], ["O", 0.2436, 0.2391, 0.6887], ["O", 0.8416, 0.7257, 0.6434], ["Si", 0.5111, 0.8196, 0.9455], ["O", 0.4882, 0.522, 0.645], ["O", 0.7755, 0.493, 0.7984], ["O", 0.7593, 0.8515, 0.6938], ["N", 0.0285, 0.2868, 0.8486], ["Si", 0.8912, 0.3028, 0.6678], ["O", 0.6944, 0.885, 0.7588], ["N", 0.8585, 0.7063, 0.9589], ["O", 0.0425, 0.0413, 0.6484], ["O", 0.0911, 0.8772, 0.8644], ["Zr", 0.0918, 0.1974, 0.9333], ["O", 0.5453, 0.713, 0.8297], ["O", 0.0035, 0.7623, 0.8151], ["Si", 0.6882, 0.7082, 0.8318], ["O", 0.3232, 0.6425, 0.6449], ["O", 0.7909, 0.9589, 0.9004], ["Zr", 0.2639, 0.0615, 0.8693], ["O", 0.2648, 0.3906, 0.9122], ["O", 0.7281, 0.3603, 0.8502], ["O", 0.3032, 0.3704, 0.7357], ["O", 0.4984, 0.6163, 0.7697], ["Zr", 0.1123, 0.6071, 0.7303], ["Si", 0.1932, 0.1779, 0.6558], ["Si", 0.8475, 0.4094, 0.7821], ["O", 0.485, 0.5879, 0.697], ["O", 0.2074, 0.3889, 0.9615], ["Si", 0.1772, 0.9256, 0.7293], ["O", 0.1485, 0.5477, 0.9295], ["O", 0.9234, 0.438, 0.9636], ["O", 0.3187, 0.1613, 0.6435], ["O", 0.2672, 0.083, 0.8081], ["Zr", 0.5954, 0.1353, 0.8361], ["N", 0.8723, 0.4495, 0.9085], ["O", 0.0381, 0.8965, 0.7082], ["Si", 0.9787, 0.4306, 0.9314], ["O", 0.7512, 0.2862, 0.761], ["N", 0.1546, 0.8041, 0.6495], ["Zr", 0.1399, 0.6507, 0.8194], ["O", 0.6348, 0.3545, 0.6435], ["O", 0.6505, 0.0564, 0.8045], ["O", 0.231, 0.6, 0.6945], ["O", 0.3398, 0.5707, 0.866], ["O", 0.7329, 0.7198, 0.7972], ["N", 0.2516, 0.0918, 0.7414], ["Zr", 0.9159, 0.7209, 0.7733], ["Si", 0.9854, 0.8651, 0.8388], ["O", 0.9752, 0.2842, 0.9224], ["Zr", 0.3024, 0.4792, 0.7699], ["Si", 0.0388, 0.3346, 0.8122], ["Zr", 0.6726, 0.9673, 0.6777], ["O", 0.2464, 0.1382, 0.9615], ["O", 0.0879, 0.1499, 0.8889], ["Si", 0.6585, 0.7272, 0.7667], ["O", 0.6546, 0.8304, 0.9604], ["N", 0.053, 0.1531, 0.7318], ["Si", 0.433, 0.7213, 0.8509], ["O", 0.1086, 0.7943, 0.7532], ["O", 0.1803, 0.8674, 0.9586], ["Zr", 0.3133, 0.4941, 0.6748], ["O", 0.4163, 0.6508, 0.9378], ["O", 0.7206, 0.653, 0.9107], ["N", 0.3294, 0.2652, 0.852], ["O", 0.4847, 0.9771, 0.7517], ["Zr", 0.1231, 0.0996, 0.7821], ["O", 0.8174, 0.1502, 0.6499], ["O", 0.7538, 0.5479, 0.6824], ["Zr", 0.8787, 0.9462, 0.7303], ["Si", 0.6669, 0.4268, 0.826], ["Zr", 0.3139, 0.7971, 0.67], ["Si", 0.7614, 0.4215, 0.6659], ["Zr", 0.9171, 0.0661, 0.8616], ["O", 0.6495, 0.8246, 0.6467], ["Si", 0.6539, 0.9748, 0.891], ["O", 0.0346, 0.5485, 0.8521], ["O", 0.9587, 0.1181, 0.9696], ["O", 0.0292, 0.2168, 0.7905], ["Zr", 0.9857, 0.7538, 0.6746], ["O", 0.9813, 0.5558, 0.7707], ["O", 0.4972, 0.9576, 0.6501], ["Si", 0.3711, 0.2463, 0.8166], ["O", 0.7651, 0.3025, 0.6873], ["O", 0.3166, 0.696, 0.7487], ["N", 0.7396, 0.1215, 0.8696], ["O", 0.6499, 0.5491, 0.8405], ["Si", 0.223, 0.2092, 0.7239], ["O", 0.5325, 0.8439, 0.8734], ["O", 0.9923, 0.6209, 0.7023], ["N", 0.8039, 0.1018, 0.7212], ["Si", 0.9741, 0.2452, 0.7218], ["O", 0.194, 0.3213, 0.6435], ["O", 0.5004, 0.8579, 0.7032], ["Zr", 0.8161, 0.8244, 0.9324]]}, "definitions": "The barrier for holes is the channel's valence edge less the insulator's, and that for electrons is the insulator's conduction edge less the channel's. By our own rule, the glass's valence edge passes over one filled level for every 20 anions, which in oxides usually puts it 0.2 to 0.7 eV under the highest, and with nitrogen can put it further. Its conduction edge passes over up to as many empty levels that are spread over fewer than ten atoms.", "run_times": ["r²SCAN and HSE06 on the channel's crystal (4 atoms): 11 s on 16 vCPUs (Intel Xeon).", "melt, quench and vibrations of the glass with PET-MAD, 6 runs (107 atoms): 1,983 to 2,077 s each on 4 vCPUs (AMD EPYC).", "r²SCAN relaxation of the glass in the DFT code, 6 runs (107 atoms): 164 to 730 s each on 16 vCPUs (AMD EPYC, Intel Xeon).", "levels of the glass in the DFT code, once with HSE06 and twice with dielectric-dependent PBE0, 6 runs (107 atoms): 337 to 569 s each on 16 vCPUs (Intel Xeon).", "melt and quench of the insulator on the channel with PET-MAD, 10 runs (289 atoms): 852 to 2,166 s each on 16 vCPUs (AMD EPYC, Intel Xeon).", "r²SCAN relaxation of the stack in the DFT code, 10 runs (379 atoms): 428 to 929 s each on 16 vCPUs (Intel Xeon)."]}